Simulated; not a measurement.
{"formula": "Tl2AuAsSe4", "space_group": "C2", "property": "orbital make-up of the electronic states", "method": {"name": "r²SCAN+rVV10, with Löwdin's projections of the states", "program": "our DFT code", "known_error": "In our tests on 61 crystals, our DFT code and VASP agreed within 0.05 eV on a centre and 1 point on a share nine times in ten, but another choice of orbitals often changes a share by 10 to 60% of itself, and typically moves a centre by 0.1 eV, or by 0.3 for an early metal's d and 0.7 for a metal's p."}, "notes": ["Our DFT code projects the states on free atoms' orbitals, made orthogonal by Löwdin's method, and our own script averages over energy, so counts and shares are approximate.", "A shell's centre is the mean energy of the middle 80% of its filled states, over all its element's atoms, and its marks are the means around their 10% and 90% points. Its count includes its share of the bonds, so a formally empty shell has one too.", "Energies are from the valence-band top, and states are counted down to −12 eV, or −17 for Tl 6s, Tl 6p, As 4s, As 4p and Se 4p. A shell may have gaps between its marks, so its centre is a mean and needn't be a level. Weight in a distant band can pull a mark far out, and the centre too.", "The shares of the highest filled and the lowest empty state are means over any states that are degenerate with them. Those within 0.3 eV can differ, since a flatter band nearby can outweigh that state.", "The rest of the states lies in shells that aren't named, such as most elements' outer s, or in no orbital, as between the atoms. Most metals' empty p shells aren't projected on, so their neighbours' counts and shares take in part of that weight.", "These states are calculated without spin–orbit coupling, which would split Au 5d, Se 4p and Tl 6p.", "The remaining notes are on the crystal's structure and ground state.", "Without spin–orbit coupling, a narrow gap in r²SCAN+rVV10 of a compound of Sb, Te, Hg or Tl can be too wide as well as too narrow."], "values": {"filled_shells": {"Tl 6s": {"electrons_per_atom": 1.9, "centre_eV": -4.64, "lower_mark_eV": -6.1, "upper_mark_eV": -1.1}, "Tl 6p": {"electrons_per_atom": 1.0, "centre_eV": null, "lower_mark_eV": null, "upper_mark_eV": -1.0}, "Au 5d": {"electrons_per_atom": 9.6, "centre_eV": -3.61, "lower_mark_eV": -5.2, "upper_mark_eV": -1.8}, "As 4s": {"electrons_per_atom": 1.5, "centre_eV": -12.45, "lower_mark_eV": -15.3, "upper_mark_eV": -8.1}, "As 4p": {"electrons_per_atom": 2.9, "centre_eV": null, "lower_mark_eV": null, "upper_mark_eV": -2.6}, "Se 4p": {"electrons_per_atom": 4.4, "centre_eV": -2.64, "lower_mark_eV": -6.0, "upper_mark_eV": -0.6}}, "shares_within_0.3_eV_of_the_valence_band_top_percent": {"Se 4p": 69, "Au 5d": 10, "Tl 6s": 8, "Tl 6p": 3, "As 4p": 2, "As 4s": 1, "the rest": 8}, "shares_within_0.3_eV_of_the_conduction_band_bottom_percent": {"Se 4p": 58, "As 4s": 18, "Tl 6p": 12, "Au 5d": 3, "As 4p": 1, "Tl 6s": 1, "the rest": 7}, "shares_of_the_highest_filled_state_percent": {"Se 4p": 68, "Au 5d": 12, "Tl 6s": 11, "As 4s": 2, "Tl 6p": 1, "the rest": 6}, "shares_of_the_lowest_empty_state_percent": {"Se 4p": 58, "As 4s": 21, "Tl 6p": 11, "Au 5d": 3, "As 4p": 1, "the rest": 7}}, "structure": {"cell": {"a": 10.55, "b": 7.972, "c": 7.504, "beta": 133.73}, "sites": [["Tl", "2a", 0, 0, 0], ["Tl", "2b", 0, 0.2187, 0.5], ["Au", "2a", 0, 0.6061, 0], ["As", "2b", 0, 0.7385, 0.5], ["Se", "4c", 0.1494, 0.5701, 0.4285], ["Se", "4c", 0.2188, 0.8867, 0.8584]], "relaxed_in": "r²SCAN+rVV10", "starting_structure": "a calculated one from the Alexandria database"}, "ground_state": {"method": "r²SCAN+rVV10", "program": "our DFT code", "energy_above_hull_meV_per_atom": 67, "magnetic_order": "none"}, "notes_on_the_results": {"notes": ["Part of Tl 6p lies far down, among the s bands, which pull its lower mark down to −13.3 eV, and can pull its centre too, which comes out at −3.87 eV, so neither is given as a value.", "Part of As 4p lies far down, among the s bands, which pull its lower mark down to −13.2 eV, and can pull its centre too, which comes out at −5.89 eV, so neither is given as a value."]}, "run_times": {"this_property": ["Our DFT code, r²SCAN+rVV10 single point with density of states (8 atoms, 5×5×5 k-mesh, 10×10×10 k-mesh for the density of states): 55 s on 16 vCPUs (Intel Xeon)."]}}